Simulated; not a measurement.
{"formula": "ZnCr2VO6", "space_group": "P1", "property": "dielectric response", "method": {"name": "r²SCAN+U (U = 1 eV on Cr and 1 eV on V) finite displacements for the vibrations and the Born charges, by forces and Berry phases, and HSE06 perturbation theory for the electronic permittivity, at 0 K, in its magnetic order", "program": "dft", "known_error": "In our tests of this method on magnetic insulators in which HSE06 gave a value, most of them with a U, the electronic permittivity was typically 5% from the measured one (12 crystals, whose mean errors reached 10%), and the static one typically 7% (15, many measured at room temperature, whose mean errors reached 21%)."}, "notes": ["Perturbation theory here doesn't take r²SCAN with spin, so the electronic permittivity is HSE06's, on the same structure.", "The indices and the reflectance, at normal incidence, hold well below the gap and above the vibrations, and the polarisability is by Clausius and Mossotti's relation. A single permittivity is a mean over directions, and the single index and the reflectance follow from the mean electronic permittivity. The principal indices are listed lowest first, and the birefringence is their spread.", "Tensors have x along a and y in the plane of a and b, and a Born tensor is that of the atom at its site's listed position, with a row for each direction of the field. An element's sites are numbered in the structure's order.", "The listed frequencies are harmonic, at Γ and transverse, with each degenerate set given once. Stability away from Γ wasn't calculated.", "The static permittivity is for a cell that keeps its shape, so it leaves out any part from a piezoelectric strain.", "The remaining notes are on the crystal's structure and ground state.", "In our tests on oxides, the gap in r²SCAN with a U missed measured ones by 0.5 eV on average, and was about as often too wide as too narrow.", "r²SCAN+U can choose the wrong magnetic order, or give one to a crystal that really has none."], "caution": "Some of these results are doubtful; see the notes after them.", "structure": {"cell": {"a": 4.979, "b": 5.024, "c": 5.366, "alpha": 90.88, "beta": 117.24, "gamma": 119.24}, "sites": [["Zn", "1a", 0, 0, 0], ["Cr", "1a", 0.4422, 0.2138, 0.6467], ["Cr", "1a", 0.4506, 0.7221, 0.158], ["V", "1a", 0.0416, 0.5201, 0.5526], ["O", "1a", 0.2692, 0.9262, 0.8613], ["O", "1a", 0.274, 0.8085, 0.3874], ["O", "1a", 0.5286, 0.5985, 0.8545], ["O", "1a", 0.5962, 0.4493, 0.3812], ["O", "1a", 0.9495, 0.1252, 0.3627], ["O", "1a", 0.9512, 0.3383, 0.8604]], "relaxed_in": "r²SCAN+U (U = 1 eV on Cr and 1 eV on V)", "starting_structure": "a calculated one from the Alexandria database"}, "values": {"static_permittivity": 15.0, "electronic_permittivity": 5.35, "ionic_permittivity": 9.66, "refractive_index": 2.31, "principal_refractive_indices": [2.269, 2.29, 2.379], "birefringence": 0.11, "reflectance_below_the_gap": 0.157, "electronic_polarisability_Å3_per_formula_unit": 14.0, "static_permittivity_tensor": [[15.0, 0.1, 1.6], [0.1, 12.4, -0.4], [1.6, -0.4, 17.6]], "electronic_permittivity_tensor": [[5.6, 0.14, 0.06], [0.14, 5.27, -0.02], [0.06, -0.02, 5.17]], "born_charges_e": [{"site": "Zn", "mean": 2.5, "tensor": [[2.58, 0.34, -0.03], [-0.25, 2.49, -0.03], [-0.05, -0.01, 2.44]]}, {"site": "Cr1", "mean": 3.07, "tensor": [[3.31, 0, -0.1], [0.07, 3.42, 0.01], [0.13, 0.21, 2.49]]}, {"site": "Cr2", "mean": 3.31, "tensor": [[3.0, 0.06, 0.11], [-0.02, 2.84, 0.03], [-0.03, 0.04, 4.1]]}, {"site": "V", "mean": 4.8, "tensor": [[5.65, 0, 0.39], [0.12, 4.58, 0.01], [0.4, -0.18, 4.17]]}, {"site": "O1", "mean": -2.18, "tensor": [[-1.6, 0.13, 0.37], [0.3, -2.57, 0.29], [0.48, 0.32, -2.37]]}, {"site": "O2", "mean": -2.18, "tensor": [[-2.02, -0.27, 0.9], [-0.16, -2.48, 0.34], [0.93, 0.47, -2.03]]}, {"site": "O3", "mean": -2.35, "tensor": [[-2.8, 0.45, 0.26], [0.46, -1.83, -0.46], [0.09, -0.61, -2.43]]}, {"site": "O4", "mean": -2.42, "tensor": [[-3.29, -0.3, -0.99], [-0.29, -1.93, 0.51], [-1.05, 0.54, -2.05]]}, {"site": "O5", "mean": -2.34, "tensor": [[-2.58, 0.25, -0.36], [0.4, -2.35, -0.79], [-0.3, -0.91, -2.09]]}, {"site": "O6", "mean": -2.22, "tensor": [[-2.26, -0.65, -0.56], [-0.63, -2.17, 0.08], [-0.6, 0.14, -2.22]]}], "infrared_active_frequencies_cm-1": [123, 200, 207, 248, 274, 289, 302, 307, 345, 360, 376, 398, 411, 417, 433, 449, 469, 488, 500, 515, 534, 566, 590, 606, 613, 643, 680], "permittivity_that_each_adds": [1.49, 0.4, 0.4, 0.49, 0.29, 0.06, 0.04, 0.04, 0.66, 0.23, 0.05, 0.24, 0.23, 0.05, 0.53, 0.34, 0.94, 0.9, 0.52, 0.73, 0.35, 0.16, 0.23, 0.05, 0.14, 0.05, 0.04], "other_optical_frequencies_cm-1": [], "highest_polar_longitudinal_frequency_cm-1": 777}, "ground_state": {"method": "r²SCAN+U", "program": "dft", "energy_above_hull_meV_per_atom": 76, "magnetic_order": "ferromagnetic", "kind_of_order_is_decided_in_this_method": false}, "notes_on_the_results": {"notes": ["Of the 9.66 that the ions add to the mean permittivity, 1.49 comes from the vibration at 123 cm⁻¹ (kinetic energy 74% Zn and 14% O), 0.94 from that at 469 cm⁻¹ (85% O and 10% Cr) and 0.90 from that at 488 cm⁻¹ (81% O and 16% Cr). The polar vibrations' mean frequency, weighted by what each adds and taken over inverse squares, is 244 cm⁻¹.", "The lowest optical vibration's kinetic energy is 74% Zn and 14% O, and the highest one's 98% O.", "Where the gap without exact exchange is narrow or closed, as it is here, HSE06's electronic permittivity can be far off.", "For comparison, the crystal was relaxed again and calculated wholly in PBEsol, with a U of 2.8 eV on Cr and 2.4 eV on V. Its volume there is 0.6% smaller. Its gap on the k-mesh is then 0.90 eV. That gives a mean electronic permittivity of 7.18 and a static one of 16.6, with the lowest vibration at 120 cm⁻¹. That relaxation, and any run in PBEsol with phonons or Berry phases, count in this record's times, but not in its values.", "The remaining notes are on the crystal's structure and ground state.", "The magnetic order is undecided, since the lowest states are too close to rank with confidence.", "The gap depends on the order: in r²SCAN+U and on the same k-points, another state, with opposed spins and no net moment, has a gap that is 0.30 eV wider."]}, "run_times": {"this_property": ["r²SCAN+U finite-difference Γ-point phonons with their ground state (10 atoms, 240 k-points, spin-polarised): 20 min on 16 vCPUs (Intel Xeon).", "r²SCAN+U single point with Berry-phase polarisation, 61 runs (10 atoms, 448 k-points, spin-polarised): 19 to 63 s each on 16 vCPUs, summing to 43 min.", "HSE06 single point (10 atoms, 100 k-points, spin-polarised): 4.8 min on 16 vCPUs (Intel Xeon).", "HSE06 DFPT permittivity and Born charges with their ground state (10 atoms, 100 k-points, further k-points of its own for the field's response, spin-polarised): 9.4 min on 16 vCPUs (Intel Xeon).", "PBEsol+U single point, 4 runs (10 atoms, spin-polarised): from 20 s (60 k-points, light settings) to 44 s (120 k-points) on 4 vCPUs (Intel Xeon), summing to 1.9 min.", "PBEsol+U single point (10 atoms, 480 k-points, spin-polarised): 23 s on 16 vCPUs (Intel Xeon).", "PBEsol+U search for the lowest filling of the orbitals, 2 runs (10 atoms, 3×3×3 k-mesh, spin-polarised, light settings): 13 to 61 s each on 4 vCPUs (Intel Xeon).", "PBEsol+U relaxation, 2 runs (10 atoms, spin-polarised): 17 s (6×6×6 k-mesh, 8 steps) and 34 s (448 k-points, 2 steps) on 16 vCPUs.", "PBEsol+U single point with band energies, 2 runs (10 atoms, 448 k-points, spin-polarised): 32 s (bands at 68 k-points) and 40 s (bands at 655 k-points) on 16 vCPUs (Intel Xeon).", "PBEsol+U DFPT Γ-point phonons, permittivity and Born charges with their ground state (10 atoms, 240 k-points, further k-points of its own for the field's response, spin-polarised): 3.0 min on 16 vCPUs (Intel Xeon).", "Together these used 22 vCPU-hours."]}}